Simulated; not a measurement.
{"material": "P6₃/mmc La(0001) on I4₁/amd Zr₉S₂(001)", "family": "joints between two conductors", "design": {"substrate": "Zr9S2", "film": "La", "fit": 1}, "method": "One abrupt interface between two stoichiometric slabs in vacuum, at 0 K, with the film strained to the substrate. Indices are on the axes of each space group's standard setting. Each crystal was relaxed beforehand in r²SCAN+rVV10 in VASP. The learned potential PET-MAD ranked its faces and endings, and with D3 chose the arrangement, and but for magnetic metals and some other magnets set the film's thinning and inner displacements and each slab's far face, which DFT holds as they are. r²SCAN+rVV10 in our DFT code (PAW, 480 eV, dipole correction) relaxed up to 6 Å on each side of the interface, and the same atoms of each slab alone, for up to three pairs of endings. The values are those of the pair with the highest work of separation less the cost of its two cuts, which is the potential's less what the bare slabs gain in DFT.", "check_against_measurements": {"summary": "The works were compared with published values for 30 pairs. The 6 pairs of solid elements, whose values rest on estimated surface energies, were 0.27 J/m² off (root mean square), but the 24 of a metal on a carbide, nitride or boride, mostly measured as liquid drops and then raised by 28% (the median by which the solid metals' calculated surface energies exceed their liquids' measured surface tensions), were 1.3 J/m² too high on average, and their differences hardly beat predicting none (1.15 against 1.26 J/m²). The work functions of 41 faces, nearly all of elements, were 0.31 eV off, and 0.11 eV too low on average. Works between other compounds, and the distance, are unchecked. About a fifth of the library was added after this comparison: most of its magnets, ordered alloys and semimetals, every crystal of over 24 atoms, and those with Pr, Nd or a noble gas.", "properties": {"work of separation": {"bar": "missed, with an error in a change of 1.18 J/m², against a bar of 0.45 and 1.44 for predicting no change", "least_change_taken_as_resolved": "1.45 J/m²"}, "contact potential": {"bar": "missed, with an error in a change of 0.41 eV, against a bar of 0.30 and 0.82 for predicting no change", "least_change_taken_as_resolved": "0.45 eV"}}}, "warnings": ["Only those faces of Zr₉S₂ that have small cells were tried, so it may have one of lower energy.", "Nothing tests how far the two crystals would react in time, or whether this interface could be grown. Other faces, endings or oxygen contents can give very different values."], "caution": "Some of these results are doubtful; see the notes after them.", "substrate": {"formula": "Zr9S2", "space_group": "I4_1/amd", "lattice_lengths_A": [9.785, 9.785, 19.189], "face": "(001)", "cells_in_the_ending": 1, "outer_planes_before_relaxing": "Zr₂, Zr₅ at 0.9 Å, Zr at 1.2 Å, Zr₂ at 2.0 Å", "on_the_relaxed_bare_face": "each element's outermost atom lies at a depth of 0.0 Å for Zr and 3.2 Å for S", "bare_work_function_eV": 3.65}, "film": {"formula": "La", "space_group": "P6_3/mmc", "lattice_lengths_A": [3.75, 3.75, 11.956], "face": "(0001)", "cells_in_the_ending": 1, "outer_planes_before_relaxing": "La, La at 3.0 Å", "note": "The lattice lengths are the unstrained crystal's, and the bare levels the strained film's.", "bare_work_function_eV": 3.34}, "fit": "15 cells of La(0001) on 2 of Zr₉S₂(001), with [25-70] along [110], in 191.5 Å² and 192 atoms; the film is strained by +4.4% and +0.4% in the plane and −2.4% along its normal", "values": {"work_of_separation_J_per_m2": 2.42, "shortest_distance_across_A": 2.94, "contact_potential_eV": -0.31}, "standard_errors": {}, "definitions": {"work_of_separation_J_per_m2": "The energy to part the interface into two relaxed slabs, with the film still strained.", "shortest_distance_across_A": "The shortest distance between an atom of the substrate and one of the film.", "contact_potential_eV": "The film's work function less the substrate's, on the bare faces that join."}, "search": ["the learned potential PET-MAD, with D3's dispersion, relaxed 32 placings of 2 pairs of endings, and has a work of separation of 2.51 J/m² for this one", "Zr₉S₂ ends, before relaxing and in one cell of its face, in Zr₂, Zr₅ at 0.9 Å, Zr at 1.2 Å, Zr₂ at 2.0 Å", "La ends, before relaxing and in one cell of its face, in La, La at 3.0 Å"], "other_endings": ["in the same DFT with Zr₉S₂ ending in Zr₂, Zr₂ at 0.7 Å, S₄ at 1.1 Å, Zr₂ at 1.4 Å, which ranks 0.51 J/m² behind: contact potential −0.28 eV and work of separation 1.92 J/m², with a bare work function of 3.62 eV for Zr₉S₂ and La–S nearest across (its joined cell's furthest atom, of La, moved 0.92 Å)"], "bonding": "shortest distance across 2.94 Å (La–Zr, the film's atom first); contacts within 1.17 times their covalent radii and 0.7 Å of both atoms' shortest: La–Zr 27.2 per nm² at 2.94–3.95 Å", "structure": {"cell_A": [[9.785, 9.785, 0.0], [-9.785, 9.785, 0.0], [0.0, 0.0, 38.4]], "symbols": "Zr Zr Zr Zr S S S S Zr Zr Zr Zr Zr Zr Zr Zr Zr Zr Zr Zr Zr Zr Zr Zr Zr Zr S S S S Zr Zr Zr Zr Zr Zr Zr Zr Zr Zr Zr Zr Zr Zr Zr Zr Zr Zr S S S S Zr Zr Zr Zr Zr Zr Zr Zr Zr Zr Zr Zr Zr Zr Zr Zr Zr Zr S S S S Zr Zr Zr Zr Zr Zr Zr Zr Zr Zr Zr Zr Zr Zr Zr Zr Zr Zr S S S S Zr Zr Zr Zr Zr Zr Zr Zr Zr Zr Zr Zr Zr Zr Zr Zr Zr Zr S S S S Zr Zr Zr Zr Zr Zr Zr Zr Zr Zr Zr Zr Zr Zr La La La La La La La La La La La La La La La La La La La La La La La La La La La La La La La La La La La La La La La La La La La La La La La La La La La La La La La La La La La La", "substrate_atoms": 132, "positions_from_the_learned_potential_A": [[-1.37, 14.68, 7.47], [1.37, 4.89, 7.47], [-0.0, 1.94, 7.73], [-0.0, 7.86, 7.73], [7.19, 7.24, 7.67], [-2.59, 12.34, 7.66], [-7.2, 12.33, 7.66], [2.59, 7.24, 7.66], [2.44, 9.79, 8.33], [7.34, 9.79, 8.33], [4.89, 7.91, 8.94], [-4.89, 11.66, 8.94], [-3.49, 14.68, 9.36], [3.49, 4.89, 9.35], [-0.0, 4.89, 10.18], [-1.84, 12.27, 10.23], [1.84, 2.49, 10.23], [1.84, 7.3, 10.23], [-1.84, 17.09, 10.23], [-9.78, 9.78, 10.22], [3.48, 9.79, 11.22], [6.3, 9.78, 11.21], [4.89, 6.58, 11.61], [-4.89, 13.0, 11.61], [-2.15, 14.68, 12.34], [2.15, 4.89, 12.34], [2.66, 7.55, 12.68], [-7.12, 12.02, 12.68], [-2.66, 12.02, 12.68], [7.12, 7.55, 12.68], [-0.0, 12.53, 13.02], [-0.0, 16.83, 13.02], [-8.11, 9.78, 13.74], [-1.68, 9.78, 13.74], [4.89, 8.35, 14.1], [-4.89, 11.22, 14.1], [4.89, 4.89, 14.9], [-2.45, 12.93, 15.08], [-2.45, 16.42, 15.08], [2.45, 6.64, 15.08], [2.45, 3.15, 15.08], [0.0, 4.89, 15.26], [-0.0, 11.22, 16.07], [-0.0, 18.14, 16.07], [-6.59, 9.78, 16.42], [-3.19, 9.78, 16.42], [4.87, 7.08, 17.17], [-4.92, 12.48, 17.17], [2.18, 2.21, 17.47], [2.18, 7.58, 17.47], [7.53, 7.57, 17.5], [-2.25, 12.01, 17.5], [-2.71, 14.68, 17.75], [2.61, 4.89, 17.77], [-0.01, 13.02, 18.53], [-0.01, 16.35, 18.54], [-8.41, 9.72, 18.89], [-1.38, 9.84, 18.91], [4.91, 9.82, 19.37], [3.16, 7.46, 19.82], [6.51, 7.3, 19.89], [-3.27, 12.27, 19.89], [-6.63, 12.11, 19.82], [4.82, 4.89, 19.86], [-1.53, 14.68, 20.61], [1.72, 4.89, 20.76], [-1.37, 4.89, 7.47], [1.37, 14.68, 7.47], [-0.0, 11.72, 7.73], [-0.0, 17.65, 7.73], [-2.59, 7.24, 7.67], [7.19, 12.34, 7.66], [2.59, 12.33, 7.66], [-7.2, 7.24, 7.66], [-7.34, 9.79, 8.33], [-2.45, 9.79, 8.33], [-4.9, 7.91, 8.94], [4.89, 11.66, 8.94], [-3.49, 4.89, 9.36], [3.49, 14.68, 9.35], [-0.0, 14.68, 10.18], [-1.84, 2.49, 10.23], [1.84, 12.27, 10.23], [1.84, 17.08, 10.23], [-1.84, 7.3, 10.23], [0.0, 9.78, 10.22], [-6.3, 9.79, 11.22], [-3.49, 9.78, 11.21], [-4.89, 6.58, 11.61], [4.89, 13.0, 11.61], [-2.15, 4.89, 12.34], [2.15, 14.68, 12.34], [-7.12, 7.55, 12.68], [2.66, 12.02, 12.68], [7.12, 12.02, 12.68], [-2.66, 7.55, 12.68], [-0.0, 2.74, 13.02], [-0.0, 7.04, 13.02], [1.68, 9.78, 13.74], [8.11, 9.78, 13.74], [-4.89, 8.35, 14.1], [4.89, 11.22, 14.1], [-4.89, 4.89, 14.9], [-2.45, 3.15, 15.08], [-2.45, 6.64, 15.08], [2.45, 16.42, 15.08], [2.45, 12.93, 15.08], [0.0, 14.68, 15.26], [0.0, 1.45, 16.07], [-0.0, 8.34, 16.08], [3.19, 9.79, 16.42], [6.59, 9.79, 16.42], [-4.87, 7.08, 17.18], [4.92, 12.49, 17.18], [2.24, 12.02, 17.5], [-7.54, 7.55, 17.49], [-2.18, 7.57, 17.48], [-2.18, 2.22, 17.48], [-2.6, 4.9, 17.8], [2.71, 14.68, 17.78], [0.0, 3.19, 18.7], [0.01, 6.6, 18.71], [1.38, 9.84, 18.89], [8.41, 9.73, 18.91], [-4.88, 9.76, 19.37], [-6.56, 7.25, 19.9], [-3.13, 7.44, 19.85], [6.66, 12.14, 19.84], [3.22, 12.33, 19.91], [-4.76, 4.89, 19.97], [-1.68, 4.88, 20.81], [1.42, 14.68, 20.61], [-8.76, 8.84, 30.93], [-0.05, 1.0, 28.21], [9.07, 9.07, 25.04], [0.04, 1.78, 21.73], [-5.49, 6.88, 30.93], [-6.57, 8.83, 28.21], [2.33, 16.82, 25.2], [-6.63, 9.3, 22.24], [-2.23, 4.93, 30.93], [-3.31, 6.88, 28.21], [-4.24, 4.92, 25.68], [-3.88, 6.83, 22.82], [-2.23, 16.67, 30.93], [6.48, 8.83, 28.21], [6.08, 6.95, 25.35], [6.84, 9.36, 22.3], [1.03, 14.71, 30.93], [-0.05, 16.66, 28.21], [-0.42, 14.68, 24.46], [0.0, 17.44, 21.83], [4.29, 12.75, 30.93], [3.21, 14.7, 28.21], [2.34, 12.57, 25.18], [3.11, 14.7, 22.97], [7.55, 10.8, 30.93], [6.48, 12.75, 28.21], [5.44, 10.46, 25.2], [5.89, 12.73, 22.81], [4.29, 4.93, 30.93], [3.21, 6.88, 28.21], [2.83, 4.9, 25.48], [3.78, 6.99, 22.79], [-2.23, 12.75, 30.93], [-3.31, 14.7, 28.21], [-3.74, 12.66, 25.35], [-3.38, 14.66, 22.84], [1.03, 10.8, 30.93], [-0.05, 12.75, 28.21], [-0.7, 10.59, 25.06], [-0.0, 11.93, 21.84], [4.29, 8.84, 30.93], [3.21, 10.79, 28.21], [2.16, 8.51, 25.09], [3.14, 10.26, 22.23], [-5.49, 10.8, 30.93], [-6.57, 12.75, 28.21], [-7.67, 11.06, 25.13], [-6.01, 12.6, 22.79], [-2.23, 8.84, 30.93], [-3.31, 10.79, 28.21], [-4.35, 9.12, 25.2], [-2.94, 10.21, 22.3], [1.03, 6.88, 30.93], [-0.05, 8.83, 28.21], [-1.15, 7.1, 25.23], [0.03, 8.02, 21.72], [1.03, 2.97, 30.93], [-0.05, 4.92, 28.21], [-1.16, 2.79, 25.19], [0.35, 4.95, 23.67]], "relaxed_positions_A": [[-1.37, 14.68, 7.47], [1.37, 4.89, 7.47], [-0.0, 1.94, 7.73], [-0.0, 7.86, 7.73], [7.19, 7.24, 7.67], [-2.59, 12.34, 7.66], [-7.2, 12.33, 7.66], [2.59, 7.24, 7.66], [2.44, 9.79, 8.33], [7.34, 9.79, 8.33], [4.89, 7.91, 8.94], [-4.89, 11.66, 8.94], [-3.49, 14.68, 9.36], [3.49, 4.89, 9.35], [-0.0, 4.89, 10.18], [-1.84, 12.27, 10.23], [1.84, 2.49, 10.23], [1.84, 7.3, 10.23], [-1.84, 17.09, 10.23], [-9.78, 9.78, 10.22], [3.48, 9.79, 11.22], [6.3, 9.78, 11.21], [4.89, 6.58, 11.61], [-4.89, 13.0, 11.61], [-2.15, 14.68, 12.34], [2.15, 4.89, 12.34], [2.66, 7.55, 12.68], [-7.12, 12.02, 12.68], [-2.66, 12.02, 12.68], [7.12, 7.55, 12.68], [0.0, 12.53, 13.02], [0.0, 16.83, 13.02], [-8.11, 9.78, 13.74], [-1.68, 9.78, 13.74], [4.89, 8.35, 14.1], [-4.89, 11.22, 14.1], [4.89, 4.89, 14.9], [-2.45, 12.93, 15.08], [-2.45, 16.42, 15.08], [2.45, 6.64, 15.08], [2.45, 3.15, 15.08], [0.0, 4.89, 15.26], [0.0, 11.21, 16.08], [0.0, 18.14, 16.08], [-6.6, 9.79, 16.43], [-3.2, 9.79, 16.45], [4.87, 7.07, 17.13], [-4.92, 12.5, 17.14], [2.19, 2.23, 17.46], [2.19, 7.56, 17.46], [7.53, 7.56, 17.49], [-2.25, 12.01, 17.49], [-2.76, 14.68, 17.76], [2.68, 4.89, 17.79], [-0.0, 13.05, 18.49], [-0.01, 16.3, 18.5], [-8.38, 9.72, 18.92], [-1.37, 9.85, 18.91], [4.83, 9.82, 19.46], [3.09, 7.42, 19.82], [6.51, 7.31, 19.84], [-3.27, 12.26, 19.84], [-6.7, 12.15, 19.82], [4.85, 4.89, 19.92], [-1.59, 14.68, 20.6], [1.79, 4.89, 20.77], [-1.37, 4.89, 7.47], [1.37, 14.68, 7.47], [-0.0, 11.72, 7.73], [-0.0, 17.65, 7.73], [-2.59, 7.24, 7.67], [7.19, 12.34, 7.66], [2.59, 12.33, 7.66], [-7.2, 7.24, 7.66], [-7.34, 9.79, 8.33], [-2.45, 9.79, 8.33], [-4.9, 7.91, 8.94], [4.89, 11.66, 8.94], [-3.49, 4.89, 9.36], [3.49, 14.68, 9.35], [-0.0, 14.68, 10.18], [-1.84, 2.49, 10.23], [1.84, 12.27, 10.23], [1.84, 17.08, 10.23], [-1.84, 7.3, 10.23], [0.0, 9.78, 10.22], [-6.3, 9.79, 11.22], [-3.49, 9.78, 11.21], [-4.89, 6.58, 11.61], [4.89, 13.0, 11.61], [-2.15, 4.89, 12.34], [2.15, 14.68, 12.34], [-7.12, 7.55, 12.68], [2.66, 12.02, 12.68], [7.12, 12.02, 12.68], [-2.66, 7.55, 12.68], [0.0, 2.74, 13.02], [0.0, 7.04, 13.02], [1.68, 9.78, 13.74], [8.11, 9.78, 13.74], [-4.89, 8.35, 14.1], [4.89, 11.22, 14.1], [-4.89, 4.89, 14.9], [-2.45, 3.15, 15.08], [-2.45, 6.64, 15.08], [2.45, 16.42, 15.08], [2.45, 12.93, 15.08], [0.0, 14.68, 15.26], [-0.0, 1.44, 16.09], [-0.0, 8.35, 16.09], [3.19, 9.78, 16.43], [6.59, 9.78, 16.44], [-4.87, 7.06, 17.16], [4.91, 12.51, 17.16], [2.25, 12.02, 17.5], [-7.53, 7.55, 17.5], [-2.19, 7.56, 17.47], [-2.19, 2.22, 17.48], [-2.67, 4.89, 17.81], [2.75, 14.68, 17.77], [0.0, 3.24, 18.66], [0.0, 6.55, 18.65], [1.41, 9.85, 18.92], [8.42, 9.72, 18.91], [-4.96, 9.76, 19.47], [-6.54, 7.22, 19.88], [-3.06, 7.44, 19.85], [6.73, 12.14, 19.86], [3.24, 12.36, 19.88], [-4.81, 4.9, 19.96], [-1.74, 4.89, 20.77], [1.47, 14.68, 20.63], [-8.62, 8.82, 31.1], [0.09, 0.98, 28.39], [9.02, 9.07, 25.3], [0.02, 1.77, 21.82], [-5.36, 6.86, 31.1], [-6.43, 8.81, 28.39], [2.31, 16.81, 25.42], [-7.0, 9.14, 22.19], [-2.1, 4.9, 31.1], [-3.17, 6.85, 28.39], [-4.07, 4.91, 25.64], [-3.9, 6.95, 22.74], [-2.1, 16.64, 31.1], [6.61, 8.81, 28.39], [5.99, 6.96, 25.42], [6.83, 9.24, 22.23], [1.16, 14.69, 31.1], [0.09, 16.64, 28.39], [-0.51, 14.68, 24.56], [-0.08, 17.36, 21.88], [4.43, 12.73, 31.1], [3.35, 14.68, 28.39], [2.33, 12.56, 25.42], [3.13, 14.69, 23.09], [7.69, 10.77, 31.1], [6.61, 12.72, 28.39], [5.48, 10.62, 25.4], [5.88, 12.63, 22.73], [4.43, 4.9, 31.1], [3.35, 6.85, 28.39], [2.81, 4.91, 25.37], [3.66, 7.12, 22.81], [-2.1, 12.73, 31.1], [-3.17, 14.68, 28.39], [-3.8, 12.63, 25.43], [-3.54, 14.68, 22.8], [1.16, 10.77, 31.1], [0.09, 12.72, 28.39], [-0.75, 10.54, 25.31], [-0.08, 12.0, 21.87], [4.43, 8.82, 31.1], [3.35, 10.77, 28.39], [2.34, 8.63, 25.45], [2.78, 10.44, 22.18], [-5.36, 10.77, 31.1], [-6.43, 12.72, 28.39], [-7.45, 10.95, 25.45], [-6.13, 12.45, 22.81], [-2.1, 8.82, 31.1], [-3.17, 10.77, 28.39], [-4.3, 8.94, 25.39], [-2.94, 10.34, 22.24], [1.16, 6.86, 31.1], [0.09, 8.81, 28.39], [-1.05, 7.01, 25.41], [0.02, 8.03, 21.82], [1.16, 2.95, 31.1], [0.09, 4.9, 28.39], [-1.05, 2.8, 25.42], [0.25, 4.91, 23.46]], "largest_force_eV_per_A": 0.069}, "notes_on_the_results": {"warnings": ["In the joined cell, through much of the slab of La, some distances between neighbours have changed by about 0.4 Å beyond any strain, so it may no longer have the structure that is named."]}, "run_times": ["structure search with the learned potential PET-MAD and D3 (192 atoms): 221 s on 16 vCPUs (AMD EPYC).", "r²SCAN+rVV10 relaxation of a slab in our DFT code, 5 runs (132 to 192 atoms): 274 to 3,956 s each on 16 vCPUs (Intel Xeon).", "r²SCAN+rVV10 single point of a slab in our DFT code, 4 runs (132 to 192 atoms): 107 to 795 s each on 16 vCPUs (Intel Xeon).", "r²SCAN+rVV10 relaxation of a slab in our DFT code (60 atoms): 428 s on 16 vCPUs (Intel Xeon).", "r²SCAN+rVV10 single point of a slab in our DFT code (60 atoms): 95 s on 16 vCPUs (AMD EPYC)."]}